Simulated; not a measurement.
{"formula": "LaSe2", "space_group": "P2_1/c", "property": "point defect", "of": {"defect": "F on Se's site", "site": ["Se", "4e", 0.4978, 0.6762, 0.384]}, "method": {"name": "r²SCAN+rVV10 supercell at one k-point, searched from several starting structures in PBEsol, corrected for its size, and set against HSE06's band edges", "program": "VASP 6.6.1, with our DFT code for the band edges and the permittivity, and pydefect 0.10.1 for the correction", "known_error": "Twenty donors' levels were 0.15 eV from measured ones on average, but the seven deeper than 0.1 eV were 0.4 off and the worst 1.4; formation energies were 0.5 eV off for Schottky and Frenkel pairs, nearly all in halides, and a like calculation of neutral oxygen vacancies was 0.8 eV off."}, "notes": ["F₂ is taken as no richer than at 1000 K and 1 bar, and all else is at 0 K.", "Only the nearest neighbours are listed, so longer bonds may be left out."], "caution": "Some of these results are doubtful; see the notes after them.", "structure": {"cell": {"a": 8.585, "b": 4.262, "c": 8.516, "beta": 90.16}, "sites": [["La", "4e", 0.2236, 0.2211, 0.3727], ["Se", "4e", 0.1344, 0.7418, 0.1253], ["Se", "4e", 0.4978, 0.6762, 0.384]], "relaxed_in": "r²SCAN+rVV10", "starting_structure": "a calculated one from the Materials Project"}, "values": {"host_band_gap_eV": 0.68, "stable_charges": [1, -1], "further_charges_may_be_stable": true, "transition_levels": [{"charges": "+1/-1", "above_valence_band_eV": 0.12, "below_conduction_band_eV": 0.55}], "formation_energy_with_fermi_level_at_valence_band_top_eV": {"+1": 1.13, "-1": 1.38}, "formation_energy_with_fermi_level_in_mid_gap_eV": 1.04, "growth_for_these_energies": {"favours_the_defect": "most", "chemical_potentials_from_elements_at_0_K_eV": {"F": -4.21, "Se": -0.2}, "in_equilibrium_with": ["solid LaSeF from the Materials Project"]}}, "ground_state": {"method": "r²SCAN+rVV10", "program": "our DFT code", "energy_above_hull_meV_per_atom": 0, "magnetic_order": "none"}, "notes_on_the_results": {"notes": ["Charges from +1 to −1 were calculated, in a supercell of 48 atoms whose images lie 12.0 Å apart. There, at one mean-value k-point, away from Γ, VASP relaxed ten defect structures with PBEsol, and then, with r²SCAN+rVV10, the best at each charge that the defect held. A relaxation stops, often at its first step in the second functional, once it is predicted to gain under 4 meV more in the first or 8 meV in the second, and that gain is counted. One that runs out of steps may have up to 50 meV left. The size correction (after Kumagai and Oba) uses a static permittivity of 17 to 41 by axis. Of two sites it is on the one that is lowest at a charge of +1, by 0.33 eV in PBEsol. Its other charges were started only there, and on another site its levels may differ.", "Aligned by the mean electrostatic potential, HSE06's valence-band top lies 0.18 eV below r²SCAN+rVV10's, and its conduction-band bottom 0.05 eV above r²SCAN+rVV10's, whose gap is 0.44 eV with the supercell's settings. Unless it is said below, a deep level stays put while those edges move, so its depth changes by that edge's shift.", "The level (+1/−1) takes more than one electron at once, but there the charge 0 lies 0.10 eV higher with its hole self-trapped (and its self-interaction taken out), so near that a negative U isn't shown.", "At a charge of +1, it has 2 La at 2.32 to 2.45 Å, where Se had 1 Se at 2.48 Å (of which 1 Se is now 3.31 Å away), and lies 0.9 Å off the site. At a charge of −1, it has 2 La at 2.27 to 2.32 Å, where Se had 1 Se at 2.48 Å (of which 1 Se is now 2.99 Å away), and lies 1.2 Å off the site.", "Much of the conduction-band bottom lies on La, whose 4f levels r²SCAN+rVV10 misplaces, so the defect's levels are less sure than usual.", "These further numbers aren't settled. The distortion that traps the hole costs 0.30 eV, so that its light would peak at 0.35 eV.", "With the Fermi level at the valence-band top, the formation energy is 1.35 eV at a charge of 0. By these runs that charge is never stable.", "The remaining notes are on the crystal's structure and ground state.", "In r²SCAN+rVV10, a gap as narrow as this crystal's is often half the real one, or less."]}, "run_times": {"this_property": ["Our DFT code, r²SCAN single point, 2 runs (12 atoms): 10 s (36 k-points) and 18 s (108 k-points) on 4 vCPUs (AMD EPYC).", "Our DFT code, r²SCAN single point with band energies (12 atoms, 72 k-points, bands at 147 k-points): 20 s on 16 vCPUs (AMD EPYC).", "Our DFT code, r²SCAN single point with band energies, 3 runs (12 atoms, 72 k-points): from 13 s (bands at 4 k-points) to 19 s (bands at 31 k-points) on 4 vCPUs (AMD EPYC), summing to 49 s.", "Our DFT code, HSE06 single point with band energies (12 atoms, 72 k-points, bands at 2 k-points): 6.6 min on 16 vCPUs (AMD EPYC).", "Our DFT code, r²SCAN DFPT Γ-point phonons, permittivity and Born charges with their ground state (12 atoms, 72 k-points, 270-point k-mesh for the density and further k-points of its own for the field's response): 4.4 min on 16 vCPUs (AMD EPYC).", "pydefect, finite-size charge corrections, 23 runs: 2 s each on 4 vCPUs, summing to 46 s.", "Its runs, timed or not, include those on the perfect crystal, and any on an element, but not those behind its hull of competing phases."]}}